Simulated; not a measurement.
{"formula": "Zr6ZnGa5", "space_group": "Immm", "property": "plasma frequency and Fermi velocity", "method": {"name": "r²SCAN", "program": "The DFT code and BoltzTraP2 26.3.1", "known_error": "In our tests on 28 metals, its plasma frequencies missed the measured ones by 13% in the median and were mostly too high, most of all in the magnets Fe and FeSn, at 1.7 and 2.6 times the measured."}, "notes": ["BoltzTraP2 interpolated the bands from 1066 irreducible k-points. The sums over the Fermi surface are at 300 K, without spin–orbit coupling. The plasma frequency is Drude's, unscreened. All electrons are taken to have one mean free path λ, which isn't calculated. Correlations that make electrons heavier are left out."], "values": {"plasma_frequency_eV": 4.88, "rms_fermi_velocity_1e5_m_per_s": 5.14, "resistivity_times_mean_free_path_1e-16_ohm_m2": 11.3, "lowest_plasma_frequency_eV": 3.97, "highest_plasma_frequency_eV": 5.37, "resistivity_times_mean_free_path_along_best_axis_1e-16_ohm_m2": 9.05, "resistivity_times_mean_free_path_along_worst_axis_1e-16_ohm_m2": 17.4}, "structure": {"cell": {"a": 4.309, "b": 8.017, "c": 12.916}, "sites": [["Zr", "4g", 0, 0.2522, 0], ["Zr", "8l", 0, 0.249, 0.333], ["Zn", "2b", 0, 0.5, 0.5], ["Ga", "2c", 0.5, 0.5, 0], ["Ga", "4i", 0, 0, 0.1624], ["Ga", "4j", 0.5, 0, 0.332]], "relaxed_in": "r²SCAN", "starting_structure": "a calculated one from the Alexandria database"}, "ground_state": {"method": "r²SCAN", "program": "dft", "energy_above_hull_meV_per_atom": 125, "magnetic_order": "none"}, "notes_on_the_results": {"notes": ["The plasma frequency is 5.37 eV along a, 5.17 along c and 3.97 along b, with a root mean square of 4.88. On their own k-mesh, these sums have 0.64 states per eV and atom at the Fermi level.", "The resistivity times λ is 9.05 × 10⁻¹⁶ Ω m² along a, 10.2 along c and 17.4 along b, with a harmonic mean of 11.3."]}, "run_times": {"this_property": ["r²SCAN single point with band energies, 7 runs (12 atoms, 189 k-points): from 5 s (bands at 64 k-points) to 50 s (bands at 1,066 k-points) on 16 vCPUs (AMD EPYC), summing to 2.3 min.", "BoltzTraP2, band interpolation and Boltzmann transport, 4 runs (12 atoms, 8 bands): from 4 s (64 irreducible k-points) to 12 s (1,066 irreducible k-points) on 4 vCPUs (AMD EPYC), summing to 28 s.", "Together these used 38 vCPU-minutes."]}}